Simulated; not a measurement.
{"formula": "TiO2", "space_group": "C2/m", "property": "Bader charges", "method": {"name": "r²SCAN, with Bader's analysis of the density", "program": "our DFT code", "known_error": "In our tests on over 100 crystals, our DFT code's and VASP's mean charges of an element differed by 0.01 e in the median, and by about 0.3 e at most, in perchlorates, where our DFT code's match a calculation with all the electrons."}, "notes": ["Sites are numbered by element in the order of the structure's list, and are given only where an element's atoms differ by 0.05 e or more.", "A Bader charge is not an oxidation state: in a salt it's usually smaller, and in an alloy it also counts how the atoms share the space.", "Our own script averages the atoms' charges, and gives any maximum of the density on a bond between two like atoms of a non-metal or metalloid to those atoms.", "The remaining notes are on the crystal's structure and ground state.", "A crystal with this formula and space group has been made, but this one began from another, predicted structure, and needn't have the same arrangement of atoms.", "The gap in r²SCAN is typically 20 to 30% too narrow, by our tests."], "values": {"mean_charges_e": {"Ti": 2.36, "O": -1.18}, "charges_of_unlike_sites_e": {"O1": -1.2, "O2": -1.14, "O3": -1.2}, "mean_basin_volumes_Å3": {"Ti": 6.9, "O": 13.0}}, "structure": {"cell": {"a": 14.162, "b": 2.963, "c": 4.703, "beta": 91.51}, "sites": [["Ti", "2a", 0, 0, 0], ["Ti", "4i", 0.3418, 0, 0.484], ["O", "4i", 0.0981, 0, 0.3046], ["O", "4i", 0.2246, 0, 0.7008], ["O", "4i", 0.4367, 0, 0.1878]], "relaxed_in": "r²SCAN", "starting_structure": "a calculated one from the Materials Project"}, "ground_state": {"method": "r²SCAN", "program": "our DFT code", "energy_above_hull_meV_per_atom": 48, "magnetic_order": "none"}, "notes_on_the_results": {"notes": ["The remaining notes are on the crystal's structure and ground state.", "The crystal lies 48 meV per atom above another structure of this formula, a measured one (COD 7206075) in space group I4_1/amd.", "Another structure of this formula, a measured one (COD 9001681) in space group P4_2/mnm, lies 34 meV per atom below the crystal."]}, "run_times": {"this_property": ["Our DFT code, r²SCAN single point with Bader charges (9 atoms, 400 k-points): 17 s on 4 vCPUs (AMD EPYC)."]}}